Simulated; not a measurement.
{"formula": "C8H16CuN2O5", "space_group": "Pmmn", "property": "magnetic ground state among collinear orders", "method": {"name": "r²SCAN+rVV10", "program": "dft", "known_error": "On insulators without a U in our tests, it told rightly whether a magnet has a net moment or is an antiferromagnet in 124 of 135, missed measured ordered moments by 0.4 μB on average, and gave an order to 9 of 22 that really have none. Its competing phases and elements may have used one too. Put on one zero, their energies agreed within 0.13 meV per atom in nine of ten, but about one magnetic run in fifty ended in another state."}, "notes": ["The moments are spins alone, and a site's is that within a sphere whose radius is about 0.4 of its atom's shortest bond.", "A label such as O3 counts that element's sites, in the structure's order.", "r²SCAN binds monovalent Cu in oxides too weakly against divalent Cu and the metal, by about 0.1 eV for each Cu atom in our test against measurement. So it makes Cu₂O unstable against CuO and Cu, though the real one is stable.", "Without a U, the gap in r²SCAN+rVV10 of a compound with moments on an open d shell can be several times too narrow."], "caution": "Some of these results are doubtful; see the notes after them.", "structure": {"origin_choice": 2, "cell": {"a": 6.731, "b": 11.787, "c": 6.244}, "sites": [["N", "4f", 0.5583, 0.25, 0.1601], ["H", "4e", 0.25, 0.1833, 0.7184], ["H", "4e", 0.25, 0.5644, 0.3576], ["H", "8g", 0.0731, 0.6497, 0.1134], ["H", "8g", 0.0807, 0.5732, 0.8707], ["H", "8g", 0.0749, 0.6751, 0.5381], ["Cu", "2a", 0.25, 0.25, 0.1666], ["C", "4e", 0.25, 0.0282, 0.3859], ["C", "4f", 0.6348, 0.25, 0.3821], ["C", "8g", 0.1353, 0.6483, 0.9523], ["O", "2a", 0.25, 0.25, 0.8126], ["O", "4e", 0.25, 0.0613, 0.5744], ["O", "4e", 0.25, 0.0855, 0.2143]], "relaxed_in": "r²SCAN+rVV10", "starting_structure": "a measured one from the Crystallography Open Database"}, "values": {"magnetic_order": "antiferromagnetic", "kind_of_order_is_decided_in_this_method": true, "net_moment_μB_per_formula_unit": 0.0, "site_moments_μB": {"N": [0.07, -0.07], "Cu": [0.63, -0.63], "O3": [0.04, -0.04]}, "list_of_orders": [{"order": "the ground state's order (spins opposed in none of the Cu–Cu pairs at 6.24 Å, all at 6.73 Å and half at 7.10 Å)", "energy_meV_per_magnetic_atom": -3.3}, {"order": "spins opposed in all of the Cu–Cu pairs at 6.24 Å, all at 6.73 Å and half at 7.10 Å", "energy_meV_per_magnetic_atom": -3.3}, {"order": "spins opposed in none of the Cu–Cu pairs at 6.24 Å, none at 6.73 Å and all at 7.10 Å", "energy_meV_per_magnetic_atom": -0.4}, {"order": "spins opposed in none of the Cu–Cu pairs at 6.24 Å, none at 6.73 Å and half at 7.10 Å", "energy_meV_per_magnetic_atom": -0.2}, {"order": "parallel spins", "energy_meV_per_magnetic_atom": 0}]}, "ground_state": {"method": "r²SCAN+rVV10", "program": "dft", "energy_above_hull_meV_per_atom": 181}, "notes_on_the_results": {"notes": ["By their coarse meshes of k-points, the list's energies can be several meV off.", "Its volume ends 6% smaller than in the measured structure from which it began. The calculation leaves out thermal and zero-point expansion.", "Spins are parallel out to 6.24 Å, and opposed in all of the Cu–Cu pairs at 6.73 Å and in half at 7.10 Å. The spins form alternating (102) layers, 2.8 Å apart. With its spins parallel, the net moment is 1.00 μB per formula unit, which counts the spin outside the spheres too.", "This is the lowest state found from nine collinear starts. The list's distances and energies, per Cu, are from rougher runs with fewer k-points, on the structure relaxed from parallel spins. With the two compared states relaxed and with the full k-points, this state lies 3.4 meV per Cu below parallel spins. The list leaves out further states, from −0.2 up."]}}